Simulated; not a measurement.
{"formula": "RbK2CeBr6", "space_group": "P2_1/c", "property": "magnetic ordering temperature, exchange couplings and magnons", "method": {"name": "r²SCAN+U (U = 1 eV on Ce) fit to collinear orders' energies, with a classical Monte Carlo", "program": "The DFT code and UppASD 6.0.2", "known_error": "Our tests had too few crystals with such spins to give its error."}, "notes": ["These values belong to the calculated collinear order, which may well not be the real one, and another order would have others.", "The couplings are from the energies of collinear orders, with the relaxed crystal held. 13 runs were made, in cells of up to 40 atoms. The k-meshes have 8 to 12 points.", "The remaining notes are on the crystal's structure and ground state.", "In our tests on UO₂, CeO₂ and CeF₃, the gap in r²SCAN+U was about 1 to 3 eV too narrow (against the measured gaps in Chen and Kaltsoyannis, J. Phys. Chem. C 126, 11426, 2022; Lukens et al., Chemical Science, 2023; and Itoh et al., Journal of Luminescence, 2009).", "r²SCAN+U can choose the wrong magnetic order, or give one to a crystal that really has none."], "caution": "Some of these results are doubtful; see the notes after them.", "values": {"curie_temperature_K": null}, "structure": {"cell": {"a": 7.902, "b": 8.667, "c": 13.516, "beta": 122.45}, "sites": [["Rb", "2a", 0, 0, 0], ["K", "4e", 0.2025, 0.0798, 0.7326], ["Ce", "2d", 0.5, 0, 0.5], ["Br", "4e", 0.1433, 0.1686, 0.4472], ["Br", "4e", 0.2487, 0.7218, 0.4062], ["Br", "4e", 0.4186, 0.0808, 0.2683]], "relaxed_in": "r²SCAN+U (U = 1 eV on Ce)", "starting_structure": "a calculated one from the Alexandria database"}, "ground_state": {"method": "r²SCAN+U", "program": "dft", "energy_above_hull_meV_per_atom": 30, "magnetic_order": "ferromagnetic", "kind_of_order_is_decided_in_this_method": false}, "notes_on_the_results": {"notes": ["The fit is too poor for any of the figures below to be given as a value. Such a misfit comes from couplings of more than two spins, from orbitals that are filled differently in different orders, or from longer couplings than could be fitted.", "They are fitted to E = −Σ J e·e over pairs of unit vectors, so a positive J favours parallel spins. There are 4 couplings, out to 8.7 Å, which take in those of longer bonds. Of the couplings, 2 are too small to tell from none, and taken as none. The fit misses the energies by 0.00 meV per spin, where those energies span 0.00 meV per spin. The spins are Ce 1.0 μB, by the orders' net moments. Spin–orbit coupling is left out, and the functional describes the f moments of Ce badly, so what follows may be far from the truth.", "No coupling reaches 0.01 meV, so its spins are as good as free, and there are no values.", "The remaining notes are on the crystal's structure and ground state.", "The magnetic order is undecided, since the lowest states are too close to rank with confidence. The spins lie 7.9 Å or more apart and hardly couple, so they would be paramagnetic at all but the lowest temperatures."]}, "run_times": {"this_property": ["r²SCAN+U single point, 12 runs (spin-polarised): from 29 s (20 atoms, 12 k-points) to 82 s (40 atoms, 8 k-points) on 16 vCPUs (Intel Xeon), summing to 13 min.", "r²SCAN+U single point (20 atoms, 12 k-points, spin-polarised): 1.9 min on 4 vCPUs (Intel Xeon).", "Together these used 3.6 vCPU-hours."]}}